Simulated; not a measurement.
{"formula": "Mg2Ru5AlP2", "space_group": "P4/mbm", "property": "plasma frequency and Fermi velocity", "method": {"name": "r²SCAN", "program": "The DFT code and BoltzTraP2 26.3.1", "known_error": "In our tests on 28 metals, its plasma frequencies missed the measured ones by 13% in the median and were mostly too high, most of all in the magnets Fe and FeSn, at 1.7 and 2.6 times the measured."}, "notes": ["BoltzTraP2 interpolated the bands from 1280 irreducible k-points. The sums over the Fermi surface are at 300 K, without spin–orbit coupling. The plasma frequency is Drude's, unscreened. All electrons are taken to have one mean free path λ, which isn't calculated. Correlations that make electrons heavier are left out."], "values": {"plasma_frequency_eV": 3.66, "rms_fermi_velocity_1e5_m_per_s": 3.66, "resistivity_times_mean_free_path_1e-16_ohm_m2": 14.9, "lowest_plasma_frequency_eV": 2.9, "highest_plasma_frequency_eV": 4.84, "resistivity_times_mean_free_path_along_best_axis_1e-16_ohm_m2": 8.56, "resistivity_times_mean_free_path_along_worst_axis_1e-16_ohm_m2": 23.8}, "structure": {"cell": {"a": 9.661, "c": 3.049}, "sites": [["Mg", "4g", 0.1725, 0.6725, 0], ["Ru", "2c", 0, 0.5, 0.5], ["Ru", "8j", 0.0723, 0.2061, 0.5], ["Al", "2a", 0, 0, 0], ["P", "4g", 0.3691, 0.8691, 0]], "relaxed_in": "r²SCAN", "starting_structure": "a calculated one from the Alexandria database"}, "ground_state": {"method": "r²SCAN", "program": "dft", "energy_above_hull_meV_per_atom": 33, "magnetic_order": "none"}, "notes_on_the_results": {"notes": ["The plasma frequency is 2.90 eV in the ab plane and 4.84 along c, with a root mean square of 3.66. On their own k-mesh, these sums have 0.55 states per eV and atom at the Fermi level.", "The resistivity times λ is 23.8 × 10⁻¹⁶ Ω m² in the ab plane and 8.56 along c, with a harmonic mean of 14.9."]}, "run_times": {"this_property": ["r²SCAN single point with band energies, 10 runs (20 atoms, 144 k-points): from 8 s (bands at 90 k-points) to 51 s (bands at 640 k-points) on 16 vCPUs, summing to 5.0 min.", "BoltzTraP2, band interpolation and Boltzmann transport, 5 runs (20 atoms, 14 bands): from 4 s (42 irreducible k-points) to 13 s (1,280 irreducible k-points) on 4 vCPUs (AMD EPYC), summing to 32 s.", "Together these used 82 vCPU-minutes."]}}